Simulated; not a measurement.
{"formula": "C18H15CrNO3", "space_group": "P-1", "property": "point defect", "of": {"defect": "C vacancy", "site": ["C", "2i", 0.0058, 0.1729, 0.9147]}, "method": {"name": "r²SCAN+rVV10 supercell at one k-point, searched from several starting structures in PBEsol, corrected for its size, and set against HSE06's band edges", "program": "VASP 6.6.1, with our DFT code for the band edges and the permittivity, and pydefect 0.10.1 for the correction"}, "notes": ["The remaining notes are on the crystal's structure and ground state.", "In a crystal of molecules, the gap in r²SCAN+rVV10 was typically 35 to 45% narrower than by G₀W₀ in our tests."], "caution": "Some of these results are doubtful; see the notes after them.", "values": {"host_band_gap_eV": 3.98, "stable_charges": [0, -1, -2], "transition_levels": [{"charges": "0/-1", "above_valence_band_eV": 3.24, "below_conduction_band_eV": 0.74}, {"charges": "-1/-2", "above_valence_band_eV": 3.51, "below_conduction_band_eV": 0.47}], "formation_energy_with_fermi_level_at_valence_band_top_eV": {"0": 0.82, "-1": 4.05, "-2": 7.56}, "formation_energy_with_fermi_level_in_mid_gap_eV": 0.82, "growth_for_these_energies": {"chemical_potentials_from_elements_at_0_K_eV": {"C": 0.0}, "in_equilibrium_with": ["the phases into which the crystal would decompose, in its place", "elemental C", "solid CH₄ from the Materials Project", "solid CrO(OH) from the Materials Project", "solid NH₃·H₂O", "solid Cr(OH)₃ (structure by analogy)"]}, "unpaired_electrons": {"0": 0, "-1": 1, "-2": 0}, "capture_of_a_carrier": {"charge_before": -1, "captures": "hole", "zero_phonon_line_eV": 3.24, "relaxation_energy_eV": 0.89, "mean_phonon_energy_meV": 80, "huang_rhys_factor": null, "classical_barrier_to_nonradiative_capture_eV": 1.54, "emission_peak_if_radiative_eV": 2.34, "emission_width_at_300_K_eV": 0.66}}, "structure": {"cell": {"a": 7.853, "b": 10.054, "c": 10.762, "alpha": 92.39, "beta": 110.73, "gamma": 107.06}, "sites": [["N", "2i", 0.0404, 0.3791, 0.2054], ["H", "2i", 0.0699, 0.9368, 0.4097], ["H", "2i", 0.0721, 0.1541, 1.0163], ["H", "2i", 0.1019, 0.6754, 0.0205], ["H", "2i", 0.0969, 0.0255, 0.8231], ["H", "2i", 0.117, 0.8557, 0.6132], ["H", "2i", 0.1569, 0.3247, 0.576], ["H", "2i", 0.1826, 0.8096, 0.8476], ["H", "2i", 0.2481, 0.7647, 0.449], ["H", "2i", 0.2201, 0.5085, 0.0619], ["H", "2i", 0.2597, 0.559, 0.7944], ["H", "2i", 0.2844, 0.3914, 0.8501], ["H", "2i", 0.35, 0.5381, 0.519], ["H", "2i", 0.4333, 0.6547, 0.3543], ["H", "2i", 0.4261, 0.6616, 0.1187], ["H", "2i", 0.4201, 0.3746, 0.2122], ["Cr", "2i", 0.292, 0.9383, 0.2351], ["C", "2i", 0.0058, 0.1729, 0.9147], ["C", "2i", 0.0201, 0.1004, 0.8066], ["C", "2i", 0.0285, 0.7603, 0.6321], ["C", "2i", 0.0636, 0.7353, 0.7633], ["C", "2i", 0.0733, 0.8768, 0.3253], ["C", "2i", 0.0955, 0.7295, 0.1069], ["C", "2i", 0.1221, 0.3393, 0.4718], ["C", "2i", 0.1744, 0.7801, 0.3476], ["C", "2i", 0.1859, 0.4744, 0.3056], ["C", "2i", 0.1878, 0.7059, 0.238], ["C", "2i", 0.2308, 0.4587, 0.4404], ["C", "2i", 0.3004, 0.6036, 0.2661], ["C", "2i", 0.359, 0.0306, 0.1084], ["C", "2i", 0.3459, 0.4902, 0.82], ["C", "2i", 0.3534, 0.5651, 0.1482], ["C", "2i", 0.3786, 0.1107, 0.3365], ["C", "2i", 0.468, 0.075, 0.6944], ["C", "2i", 0.4789, 0.4748, 0.1829], ["O", "2i", 0.3164, 0.0875, 0.6493], ["O", "2i", 0.4058, 0.0954, 0.0324], ["O", "2i", 0.434, 0.2221, 0.4]], "relaxed_in": "r²SCAN+rVV10", "starting_structure": "a measured one from the Crystallography Open Database"}, "ground_state": {"method": "r²SCAN+rVV10", "program": "our DFT code", "energy_above_hull_meV_per_atom": 273, "magnetic_order": "none"}, "notes_on_the_results": {"notes": ["Charges from +2 to −2 were calculated, in a supercell of 152 atoms whose images lie 10.8 Å apart. There, at one mean-value k-point, away from Γ, VASP relaxed twelve defect structures with PBEsol, and then, with r²SCAN+rVV10, the best at each charge that the defect held. A relaxation stops, often at its first step in the second functional, once it is predicted to gain under 4 meV more in the first or 8 meV in the second, and that gain is counted. One that runs out of steps may have up to 50 meV left. The size correction (after Kumagai and Oba) uses a static permittivity of 3.2 to 3.6 by axis. Of two sites it is on the one that is lowest at a charge of 0, by 1.02 eV in PBEsol. Its other charges were started only there, and on another site its levels may differ. Of the 18 sites that C has, only three were calculated.", "Aligned by the mean electrostatic potential, HSE06's valence-band top lies 0.41 eV below r²SCAN+rVV10's, and its conduction-band bottom 0.43 eV above r²SCAN+rVV10's, whose gap is 3.14 eV with the supercell's settings. Unless it is said below, a deep level stays put while those edges move, so its depth changes by that edge's shift.", "At a charge of 0, one H atom nearby moves 1.6 Å, into the empty site, and then has 1 C at 1.09 Å, while one other H atom moves 1.6 Å, and 3 atoms have between them formed 1 C–H bond of 1.09 Å and 1 C–C bond of 1.48 Å. At a charge of −1, with one unpaired electron and 43% of the atoms' spin on one Cr, one H atom nearby moves 2.2 Å, into the empty site, and then has 1 C at 1.12 Å, while one other H atom moves 1.2 Å towards the site, and 3 atoms have between them formed 1 C–H bond of 1.12 Å and 1 C–C bond of 1.52 Å. At a charge of −2, one H atom nearby moves 1.1 Å away from the site, and then has 1 C at 1.13 Å, while 2 other H atoms move 0.8 to 1.0 Å towards the site, and 4 atoms have between them formed 1 C–H bond of 1.13 Å and 1 C–C bond of 1.43 Å.", "By these energies the crystal can't form from H₂, N₂ and O₂ at 1000 K and 1 bar (−0.71 eV for H, −1.03 eV for N and −1.10 eV for O), so, of the growths that its competing phases allow, the one that needs the least of those gases is taken, whether or not it is the best. These energies put the crystal 273 meV per atom above its competing phases of other formulas, so it is taken as level with them, which narrows the chemical potentials' range or fixes them.", "At a charge of −1 the defect can capture a hole from the valence-band top, which frees 3.24 eV. The atoms then move, by 4.7 amu^½ Å in mass-weighted distance, and give 0.89 eV to phonons, so the emission peaks at 2.34 eV. Of that relaxation, 0.08 eV is the correction for the cell's size, mostly for the ions' polarisation beyond it. The motion and its forces are only those within the cell. By the forces that set off that motion, the phonons' mean energy is 80 meV, and so the Huang–Rhys factor is 11. That makes the band 0.63 eV wide at half its height in the cold, and 0.66 eV at 300 K. The two states' parabolas cross 1.5 eV up, which is the classical barrier to capture without light. Any error in HSE06's gap passes into these energies. Stiff modes rule the phonons' mean energy, and far softer ones the atoms' motion, so that Huang–Rhys factor can't be trusted. The hole is taken from its band's edge, though by this method it first traps itself in this crystal, by 0.26 eV, which would lower the zero-phonon line by as much. In our tests in GaN, this method's emission peaks were 0.15 to 0.9 eV too low.", "It didn't settle on every site, so a lower one may have been missed.", "With the Fermi level less than 0.20 eV below the conduction-band bottom its energy is below zero, so it would form until it had pushed the Fermi level back. No growth is in equilibrium with so unstable a crystal. Its own atoms' chemical potentials are on average 0.27 eV higher than those that are used, and one element's may be many times that, which would shift the formation energies, but not the levels.", "The size correction reaches 1.9 eV, so the energy at a charge of −2 is less sure. Only the nearest neighbours are listed, so longer bonds may be left out. In such a compound of Cr, HSE06's gap may be too wide as well as too narrow, and the levels' depths err with it. The edges' error also passes into the formation energies of charged states, and of those with a shallow or localised carrier.", "The remaining notes are on the crystal's structure and ground state.", "Its volume ends 5% smaller than in the measured structure from which it began. The calculation leaves out thermal and zero-point expansion."], "on_the_method": {"known_error": "This sort of defect wasn't checked systematically, but donors' levels deeper than 0.1 eV were 0.4 eV from measured ones on average, and anion vacancies' 0.6 eV; formation energies were 0.5 eV off for Schottky and Frenkel pairs, nearly all in halides, and a like calculation of neutral oxygen vacancies was 0.8 eV off."}}, "run_times": {"this_property": ["Our DFT code, r²SCAN single point, 2 runs (76 atoms): 13 s (18 k-points) and 30 s (60 k-points) on 16 vCPUs (Intel Xeon).", "Our DFT code, r²SCAN single point with band energies, 3 runs (76 atoms): from 33 s (18 k-points, bands at 30 k-points) to 82 s (18 k-points, bands at 96 k-points) on 16 vCPUs (Intel Xeon), summing to 2.5 min.", "Our DFT code, HSE06 single point with band energies (76 atoms, 12 k-points, bands at 2 k-points): 4.7 min on 32 vCPUs (Intel Xeon).", "Our DFT code, r²SCAN DFPT Γ-point phonons, permittivity and Born charges with their ground state (76 atoms, 18 k-points, further k-points of its own for the field's response): 5.8 min on 16 vCPUs (Intel Xeon).", "pydefect, finite-size charge corrections, 11 runs: 2 to 3 s each on 4 vCPUs (AMD EPYC), summing to 27 s.", "Its runs, timed or not, include those on the perfect crystal, and any on an element, but not those behind its hull of competing phases."]}}